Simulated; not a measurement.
{"formula": "ScCo4Ag", "space_group": "F-43m", "property": "band gap", "method": {"name": "HSE06, without phonons or spin–orbit coupling", "program": "dft", "known_error": "In our tests HSE06 closed several narrow gaps, of up to 0.3 eV, and an optical one of 0.75 eV. A zero can also be false where the real crystal has a lower symmetry."}, "notes": ["The remaining notes are on the crystal's structure and ground state.", "r²SCAN puts the magnetic metals Cr, Fe and Co too low in energy beside many of their compounds, so one that has been made can seem unstable, most of all where that element is among its competing phases.", "r²SCAN can give a metal moments that are too large, or that the real one lacks, and can choose the wrong order."], "values": {"band_gap_eV": 0.0}, "structure": {"cell": {"a": 6.847}, "sites": [["Sc", "4a", 0, 0, 0], ["Co", "16e", 0.6257, 0.6257, 0.6257], ["Ag", "4c", 0.25, 0.25, 0.25]], "relaxed_in": "r²SCAN", "starting_structure": "a calculated one from the Alexandria database"}, "ground_state": {"method": "r²SCAN", "program": "dft", "energy_above_hull_meV_per_atom": 72, "band_gap_eV": 0.0, "magnetic_order": "ferromagnetic"}, "notes_on_the_results": {"notes": ["Neither spin has a gap at the Fermi level in HSE06."]}, "run_times": {"this_property": ["HSE06 single point with band energies (6 atoms, 6×6×6 k-mesh, bands at 5 k-points, spin-polarised): 29 s on 16 vCPUs (AMD EPYC).", "HSE06 single point (6 atoms, 6×6×6 k-mesh, spin-polarised): 17 s on 16 vCPUs (AMD EPYC).", "Together these used 12 vCPU-minutes."]}}